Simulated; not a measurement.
{"formula": "Pd2Bi", "space_group": "Cmc2_1", "property": "plasma frequency and Fermi velocity", "method": {"name": "r²SCAN", "program": "The DFT code and BoltzTraP2 26.3.1", "known_error": "In our tests on 28 metals, its plasma frequencies missed the measured ones by 13% in the median and were mostly too high, most of all in the magnets Fe and FeSn, at 1.7 and 2.6 times the measured."}, "notes": ["BoltzTraP2 interpolated the bands from 425 irreducible k-points. The sums over the Fermi surface are at 300 K, without spin–orbit coupling. The plasma frequency is Drude's, unscreened. All electrons are taken to have one mean free path λ, which isn't calculated. Correlations that make electrons heavier are left out."], "caution": "The crystal's structure or ground state is in some doubt; see the notes after the results.", "values": {"plasma_frequency_eV": 2.95, "rms_fermi_velocity_1e5_m_per_s": 4.77, "resistivity_times_mean_free_path_1e-16_ohm_m2": 28.7, "lowest_plasma_frequency_eV": 2.9, "highest_plasma_frequency_eV": 3.01, "resistivity_times_mean_free_path_along_best_axis_1e-16_ohm_m2": 27.3, "resistivity_times_mean_free_path_along_worst_axis_1e-16_ohm_m2": 29.9}, "structure": {"cell": {"a": 3.513, "b": 18.215, "c": 7.138}, "sites": [["Pd", "4a", 0, 0.0436, 0], ["Pd", "4a", 0, 0.1746, 0.4037], ["Pd", "4a", 0, 0.3318, 0.5604], ["Pd", "4a", 0, 0.4122, 0.1881], ["Bi", "4a", 0, 0.2065, 0.7829], ["Bi", "4a", 0, 0.4446, 0.8161]], "relaxed_in": "r²SCAN", "starting_structure": "a calculated one from the Alexandria database"}, "ground_state": {"method": "r²SCAN", "program": "dft", "energy_above_hull_meV_per_atom": 44, "magnetic_order": "none"}, "notes_on_the_results": {"notes": ["The plasma frequency is 3.01 eV along b, 2.92 along c and 2.90 along a, with a root mean square of 2.95. On their own k-mesh, these sums have 0.28 states per eV and atom at the Fermi level.", "The resistivity times λ is 27.3 × 10⁻¹⁶ Ω m² along b, 29.2 along c and 29.9 along a, with a harmonic mean of 28.7.", "The remaining notes are on the crystal's structure and ground state.", "Another structure of this formula, one from Alexandria in space group I4/mmm, lies 13 meV per atom below the crystal."]}, "run_times": {"this_property": ["r²SCAN single point with band energies, 5 runs (12 atoms, 240 k-points): from 17 s (bands at 71 k-points) to 2.3 min (bands at 320 k-points) on 16 vCPUs (Intel Xeon), summing to 5.3 min.", "BoltzTraP2, band interpolation and Boltzmann transport, 3 runs (12 atoms, 7 bands): from 3 s (71 irreducible k-points) to 4 s (425 irreducible k-points) on 4 vCPUs (AMD EPYC), summing to 10 s.", "Together these used 86 vCPU-minutes."]}}